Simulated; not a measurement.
{"formula": "C7H9FO2", "space_group": "C2/c", "property": "orbital make-up of the electronic states", "method": {"name": "r²SCAN+rVV10, with Löwdin's projections of the states", "program": "our DFT code", "known_error": "In our tests on 61 crystals, our DFT code and VASP agreed within 0.05 eV on a centre and 1 point on a share nine times in ten, but another choice of orbitals often changes a share by 10 to 60% of itself, and typically moves a centre by 0.1 eV, or by 0.3 for an early metal's d and 0.7 for a metal's p."}, "notes": ["Our DFT code projects the states on free atoms' orbitals, made orthogonal by Löwdin's method, and our own script averages over energy, so counts and shares are approximate.", "A shell's centre is the mean energy of the middle 80% of its filled states, over all its element's atoms, and its marks are the means around their 10% and 90% points. Its count includes its share of the bonds, so a formally empty shell has one too.", "What a shell has below the lowest energy that is counted, as in the 2s bands of N, O and F, is left out, so its count can be short.", "Energies are from the valence-band top, and states are counted down to −12 eV. A shell may have gaps between its marks, so its centre is a mean and needn't be a level. Weight in a distant band can pull a mark far out, and the centre too.", "The shares of the highest filled and the lowest empty state are means over any states that are degenerate with them. Those within 0.3 eV can differ, since a flatter band nearby can outweigh that state.", "The rest of the states lies in shells that aren't named, such as most elements' outer s, or in no orbital, as between the atoms.", "The remaining notes are on the crystal's structure and ground state.", "In a crystal of molecules, the gap in r²SCAN+rVV10 was typically 35 to 45% narrower than by G₀W₀ in our tests."], "values": {"filled_shells": {"C 2p": {"electrons_per_atom": 2.7, "centre_eV": -4.96, "lower_mark_eV": -8.4, "upper_mark_eV": -1.4}, "H 1s": {"electrons_per_atom": 0.7, "centre_eV": -5.3, "lower_mark_eV": -9.0, "upper_mark_eV": -2.6}, "O 2p": {"electrons_per_atom": 4.4, "centre_eV": -3.69, "lower_mark_eV": -7.4, "upper_mark_eV": -1.0}, "F 2p": {"electrons_per_atom": 5.2, "centre_eV": -5.04, "lower_mark_eV": -7.8, "upper_mark_eV": -2.9}}, "shares_within_0.3_eV_of_the_valence_band_top_percent": {"C 2p": 86, "O 2p": 8, "H 1s": 5, "the rest": 1}, "shares_within_0.3_eV_of_the_conduction_band_bottom_percent": {"C 2p": 80, "O 2p": 13, "H 1s": 4, "the rest": 3}, "shares_of_the_highest_filled_state_percent": {"C 2p": 87, "O 2p": 8, "H 1s": 5, "the rest": 1}, "shares_of_the_lowest_empty_state_percent": {"C 2p": 81, "O 2p": 12, "H 1s": 4, "the rest": 3}}, "structure": {"cell": {"a": 8.381, "b": 7.9, "c": 20.046, "beta": 90.77}, "sites": [["C", "8f", 0.0731, 0.1755, 0.3436], ["C", "8f", 0.0754, 0.2217, 0.5286], ["C", "8f", 0.0856, 0.1368, 0.135], ["C", "8f", 0.1595, 0.0627, 0.3093], ["C", "8f", 0.1588, 0.3069, 0.9173], ["C", "8f", 0.1806, 0.2442, 0.1016], ["C", "8f", 0.1776, 0.409, 0.7153], ["H", "8f", 0.0753, 0.3318, 0.4957], ["H", "8f", 0.1098, 0.0609, 0.7973], ["H", "8f", 0.1212, 0.2996, 0.3556], ["H", "8f", 0.0932, 0.4992, 0.693], ["H", "8f", 0.1156, 0.1095, 0.5023], ["H", "8f", 0.1318, 0.0117, 0.1469], ["H", "8f", 0.1507, 0.2463, 0.5722], ["H", "8f", 0.1407, 0.3699, 0.0873], ["H", "8f", 0.1732, 0.4216, 0.7698], ["O", "8f", 0.0845, 0.1835, 0.9509], ["O", "8f", 0.0958, 0.443, 0.9047], ["F", "8f", 0.1226, 0.2465, 0.6992]], "relaxed_in": "r²SCAN+rVV10", "starting_structure": "a measured one from the Crystallography Open Database"}, "ground_state": {"method": "r²SCAN+rVV10", "program": "our DFT code", "energy_above_hull_meV_per_atom": 242, "magnetic_order": "none"}, "notes_on_the_results": {"notes": ["The remaining notes are on the crystal's structure and ground state.", "Its volume ends 8% smaller than in the measured structure from which it began. The calculation leaves out thermal and zero-point expansion."]}, "run_times": {"this_property": ["Our DFT code, r²SCAN+rVV10 single point with density of states (76 atoms, 75 k-points, 300-point k-mesh for the density of states): 84 s on 16 vCPUs (AMD EPYC)."]}}